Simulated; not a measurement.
{"formula": "Sb2S3", "space_group": "Pnma", "property": "the thermal expansion, the Grüneisen parameter, and the volume and bulk modulus when warm", "method": {"name": "quasi-harmonic phonons, starting from the crystal as relaxed in r²SCAN+rVV10", "program": "The DFT code; the learned potential PET-OMAD; the learned potential PET-MAD; the learned potential PET-OMat", "settings": {"functional": "r2SCAN", "axes": false}, "run_in": "r²SCAN+rVV10", "in_general": "Phonons at a few wavevectors are calculated with the crystal pulled and pushed, after relaxing it in the chosen functional. Grüneisen's relation gives the expansion, at the volume of 0 K. Further anharmonicity and magnetic disorder are left out. For 50 simple crystals at 300 K, PBEsol and r²SCAN were typically 5–10% off measurement, and one time in ten a quarter off (Adachi, 2009; Corruccini and Gniewek, 1961; others). The DFT code gives the forces and stresses. Our own scripts take the compliance and the phonons by finite differences, and sum over the modes. Learned potentials, on structures that they relaxed, usually guide the choice of wavevectors and swelling.", "caveats": ["Here the full approximation takes each frequency as a straight line in the strain. In our test on seven cubic crystals, a fifth to a third of its rise over the first-order value came from that simplification."]}, "caution": "Some of these results are doubtful; see the notes after them.", "structure": {"cell": {"a": 11.479, "b": 3.842, "c": 11.214}, "sites": [["Sb", "4c", 0.0289, 0.25, 0.1732], ["Sb", "4c", 0.3526, 0.25, 0.965], ["S", "4c", 0.0496, 0.25, 0.6223], ["S", "4c", 0.2046, 0.25, 0.3091], ["S", "4c", 0.376, 0.25, 0.5608]], "relaxed_in": "r²SCAN+rVV10", "starting_structure": "a measured one from the Crystallography Open Database"}, "values": {"mean_linear_thermal_expansion_at_300_K_by_r²SCAN+rVV10_in_10⁻⁶/K": null, "mean_linear_thermal_expansion_from_300_to_1000_K_by_r²SCAN+rVV10_in_10⁻⁶/K": null, "mean_Grüneisen_parameter_at_300_K_by_r²SCAN+rVV10": null, "thermal_pressure_coefficient_at_300_K_by_r²SCAN+rVV10_in_MPa/K": null, "Reuss_bulk_modulus_at_300_K_by_r²SCAN+rVV10_in_GPa": null, "heat_capacity_at_constant_pressure_at_300_K_by_r²SCAN+rVV10_in_J/(K·mol_of_atoms)": null, "volume_at_300_K_with_vibrations_by_r²SCAN+rVV10_in_Å³_per_atom": null, "mean_linear_thermal_expansion_at_300_K_in_the_full_quasi-harmonic_approximation_by_r²SCAN+rVV10_in_10⁻⁶/K": null, "share_of_the_positive_part_of_the_expansion_at_300_K_that_modes_with_a_negative_Grüneisen_parameter_cancel_by_r²SCAN+rVV10_in_%": null}, "notes_on_the_results": {"notes": ["Thermal expansion, quasi-harmonic to first order, in the DFT code with r²SCAN+rVV10. The expansion isn't settled, since its modes vary too much over the zone: a set of wavevectors and a finer one give mean linear coefficients of 17.2 and 14.7 × 10⁻⁶/K. The numbers that follow may be far off, and aren't counted as results. The phonons are frozen waves at 3 special wavevectors, in supercells of up to 80 atoms, with the crystal pulled and pushed by up to 0.8%. As a check, a set that samples the zone more coarsely (2 special wavevectors, in supercells of up to 40 atoms) gives a mean coefficient of 17.2 × 10⁻⁶/K and a mean Grüneisen parameter of 0.82. Both sets were chosen by the learned potential PET-OMAD, which gives 16.0 × 10⁻⁶/K for the mean coefficient, on a structure that the potential relaxed and DFT didn't. Both may miss the long waves that move whole chains or molecules.", "At 300 K the mean linear coefficient is 14.7 × 10⁻⁶/K. The mean coefficient is 12.7 at 100 K, 14.4 at 200 K, 14.9 at 400 K, 14.9 at 500 K, 15.0 at 700 K and 15.0 at 1000 K, and averages 15.0 from 300 to 1000 K. By 1300 K its mean length has changed by over 1.7%, beyond which this first-order theory isn't trusted. At face value, and if the crystal stays solid, it gives 15.0 at 1300 K. The modes and the stiffness are kept as at 0 K, so a real crystal's coefficient usually rises further when hot.", "At 300 K the coefficient is the mean Grüneisen parameter, 0.70, times the heat capacity, 1.56 J/(K cm³), over three times the bulk modulus, 24.8 GPa by Reuss's bound, all at the volume that zero-point motion gives at 0 K. The first two multiply to the thermal pressure coefficient, by which the pressure rises at fixed volume: 1.09 MPa/K. The full quasi-harmonic approximation, which lets the crystal soften as it swells, gives 17.2 × 10⁻⁶/K, which differs by over 15%, and so isn't counted as a result. In our test on alkali halides it was, in PBEsol, 30 to 60% above measurement, and in r²SCAN 10 to 25%, while the first-order value was within 10% in both. Here the full approximation takes each frequency as a straight line in the strain. In our test on seven cubic crystals, a fifth to a third of its rise over the first-order value came from that simplification.", "The lowest third of the modes, at 65 cm⁻¹ on average and with 81% of their kinetic energy on Sb, have a Grüneisen parameter of 1.25, and add 9.3 × 10⁻⁶/K to the mean coefficient. For the middle third (166 cm⁻¹, 73% on S) those are 0.70 and 5.0, and for the highest (276 cm⁻¹, 88% on S) 0.08 and 0.5. In the coarser set of wavevectors the parameters differ from these by up to 0.33, and the frequencies by up to 6%. Modes with a negative Grüneisen parameter cancel 3% of what the rest adds. In the coarser set that share is 3%.", "Zero-point motion changes the static crystal's volume by +0.29%, and warming to 300 K by a further +1.10%, which makes 25.07 Å³ per atom. That takes the bulk modulus from the static crystal's 25.4 GPa to 22.4. The heat capacity at 300 K is 23.3 J/(K·mol of atoms) at constant volume, and 23.5 at constant pressure.", "The calculated modes' frequencies follow, in cm⁻¹ at the volume of 0 K, with each one's Grüneisen parameter under an even pressure in brackets. At q = (1/2, 0, 0), which stands for 25.0% of the zone: 2 × 18 (3.17), 2 × 23 (2.68), 2 × 35 (4.70), 2 × 39 (1.03), 2 × 48 (1.67), 2 × 50 (1.84), 2 × 62 (1.31), 2 × 64 (2.34), 2 × 78 (−0.03), 2 × 86 (1.30), 2 × 110 (0.97), 2 × 116 (0.83), 2 × 124 (0.46), 2 × 128 (1.03), 2 × 158 (1.41), 2 × 190 (0.44), 2 × 192 (0.64), 2 × 203 (0.37), 2 × 209 (0.54), 2 × 212 (0.07), 2 × 227 (0.37), 2 × 237 (0.48), 2 × 251 (0.49), 2 × 258 (0.44), 2 × 270 (−0.15), 2 × 293 (−0.22), 2 × 301 (−0.26), 2 × 314 (−0.12), 2 × 317 (−0.05), 2 × 344 (−0.13). At q = (1/2, 1/4, 0), which stands for 50.0% of the zone: 2 × 41 (1.35), 2 × 49 (1.26), 2 × 53 (1.08), 2 × 60 (1.47), 2 × 64 (0.21), 2 × 72 (0.78), 2 × 74 (1.44), 2 × 81 (0.15), 2 × 93 (0.69), 2 × 101 (0.73), 2 × 115 (0.71), 2 × 122 (0.54), 2 × 124 (0.91), 2 × 136 (1.25), 2 × 152 (1.64), 2 × 173 (0.57), 2 × 193 (0.44), 2 × 199 (0.27), 2 × 214 (0.34), 2 × 231 (0.51), 2 × 234 (0.51), 2 × 239 (0.55), 2 × 253 (−0.11), 2 × 255 (−0.05), 2 × 268 (0.04), 2 × 271 (0.04), 2 × 298 (−0.16), 2 × 305 (−0.03), 2 × 315 (−0.17), 2 × 324 (−0.12). At q = (1/2, 1/2, 0), which stands for 25.0% of the zone: 4 × 35 (4.89), 4 × 63 (−0.07), 4 × 77 (0.09), 4 × 85 (0.32), 4 × 104 (0.49), 4 × 123 (1.12), 4 × 139 (0.46), 4 × 162 (1.01), 4 × 205 (0.26), 4 × 219 (0.57), 4 × 230 (0.39), 4 × 249 (0.00), 4 × 260 (0.23), 4 × 299 (−0.05), 4 × 315 (−0.20). Here q is in the reciprocal axes of the conventional cell.", "In DFT the crystal is stable at the wavevectors that were calculated, near the volume that zero-point motion gives it. It is stable throughout the zone in the learned potential PET-OMAD, on a structure that the potential relaxed and DFT didn't. But in the learned potentials PET-MAD and PET-OMat, which relax the structure in place of DFT, the crystal has imaginary modes of 16i and 15i cm⁻¹ at rest or under a slight strain. None of the distortions that DFT tried, frozen in with nothing relaxed, lowers its energy noticeably. If it has a very soft mode after all, DFT's wavevectors miss what that adds. Left out are defects, melting and other changes of phase, and any anharmonicity beyond the modes' shift with strain."], "on_the_method": {"caveats": ["The full quasi-harmonic approximation, which lets the crystal soften as it swells and here, as a simplification, takes each frequency as a straight line in the strain, gives 17.2 × 10⁻⁶/K, which differs by over 15%, and so isn't counted as a result. In our test on alkali halides it was, in PBEsol, 30 to 60% above measurement, and in r²SCAN 10 to 25%, while the first-order value was within 10% in both."]}}, "run_times": {"this_calculation": ["The learned potential PET-OMAD, relaxation, and quasi-harmonic phonons in supercells (20-atom unit cell): 81 s on 4 vCPUs (AMD EPYC).", "The learned potential PET-MAD, relaxation, and quasi-harmonic phonons in supercells (20-atom unit cell): 1.7 min on 4 vCPUs (AMD EPYC).", "The learned potential PET-OMat, relaxation, and quasi-harmonic phonons in supercells (20-atom unit cell): 79 s on 4 vCPUs (AMD EPYC).", "The learned potential PET-MAD, search for soft phonons and shears in small supercells, with nothing relaxed (20-atom unit cell, 8 irreducible q-points): 48 s on 4 vCPUs (AMD EPYC).", "The learned potential PET-OMat, search for soft phonons and shears in small supercells, with nothing relaxed (20-atom unit cell, 8 irreducible q-points): 36 s on 4 vCPUs (AMD EPYC).", "r²SCAN+rVV10 single point, 57 runs: from 10 s (20 atoms, 90 k-points) to 26 min (80 atoms, 18 k-points) on 16 vCPUs, summing to 5.5 h.", "r²SCAN+rVV10 single point, 30 runs (20 atoms, 48 k-points): 55 s to 3.0 min each on 4 vCPUs, summing to 42 min.", "Together these used 91 vCPU-hours."]}}